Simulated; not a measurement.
{"formula": "CsCuC2", "space_group": "P4_2/mmc", "property": "infrared spectrum", "method": {"name": "r²SCAN, from the harmonic vibrations at Γ and the Born charges", "program": "dft", "known_error": "In our tests of r²SCAN on 200 measured infrared and Raman lines of 41 crystals, half of the frequencies were within 1.6% and nine in ten within 7%, soft ones worst, but no intensity was compared with a measurement."}, "notes": ["Only a few kinds of bond are examined in naming a mode's motion, so it may also stretch others.", "The lines are at their harmonic, transverse frequencies. Stability away from Γ wasn't calculated. Intensities are areas, averaged over directions and for a mole of the formula as it's written. A relative one has the largest as 100, and is null where symmetry forbids the line. Brackets give the direction of the field that is absorbed. Only the main shares of the kinetic energy are given.", "The remaining notes are on the crystal's structure and ground state.", "In an intermetallic compound, boride, carbide or silicide of a transition metal, the gap in r²SCAN can be too wide as well as too narrow."], "caution": "Some of these results are doubtful; see the notes after them.", "values": {"infrared_active_lines": 6, "strongest_line_cm-1": 296, "its_intensity_km_per_mol": 80.2, "total_intensity_km_per_mol": 227, "highest_polar_longitudinal_frequency_cm-1": 663, "lines": [{"frequency_cm-1": 29, "symmetry": "Eu (⊥ c)", "relative_intensity": 12, "raman_active": false, "kinetic_energy": "Cu 63%, C 24%"}, {"frequency_cm-1": 45, "symmetry": "Eg", "relative_intensity": null, "raman_active": true, "kinetic_energy": "Cs 100%"}, {"frequency_cm-1": 74, "symmetry": "B2u", "relative_intensity": null, "raman_active": false, "kinetic_energy": "Cu 84%, C 16%"}, {"frequency_cm-1": 79, "symmetry": "B1g", "relative_intensity": null, "raman_active": true, "kinetic_energy": "Cs 100%"}, {"frequency_cm-1": 81, "symmetry": "Eu (⊥ c)", "relative_intensity": 37, "raman_active": false, "kinetic_energy": "Cu 62%, Cs 26%"}, {"frequency_cm-1": 83, "symmetry": "A2u (∥ c)", "relative_intensity": 31, "raman_active": false, "kinetic_energy": "Cu 51%, Cs 39%"}, {"frequency_cm-1": 296, "symmetry": "A2u (∥ c)", "relative_intensity": 100, "raman_active": false, "kinetic_energy": "C 80%, Cu 20%", "motion": "shifts C₂ groups"}, {"frequency_cm-1": 302, "symmetry": "Eu (⊥ c)", "relative_intensity": 96, "raman_active": false, "kinetic_energy": "C 81%, Cu 19%", "motion": "shifts C₂ groups"}, {"frequency_cm-1": 314, "symmetry": "B2u", "relative_intensity": null, "raman_active": false, "kinetic_energy": "C 84%, Cu 16%", "motion": "shifts C₂ groups"}, {"frequency_cm-1": 347, "symmetry": "Eg", "relative_intensity": null, "raman_active": true, "kinetic_energy": "C 100%", "motion": "turns C₂ groups"}, {"frequency_cm-1": 349, "symmetry": "A2g", "relative_intensity": null, "raman_active": false, "kinetic_energy": "C 100%", "motion": "turns C₂ groups"}, {"frequency_cm-1": 350, "symmetry": "B2g", "relative_intensity": null, "raman_active": true, "kinetic_energy": "C 100%", "motion": "turns C₂ groups"}, {"frequency_cm-1": 662, "symmetry": "Eu (⊥ c)", "relative_intensity": 7, "raman_active": false, "kinetic_energy": "C 72%, Cu 28%", "motion": "shifts C₂ groups"}, {"frequency_cm-1": 1982, "symmetry": "B1g", "relative_intensity": null, "raman_active": true, "kinetic_energy": "C 100%", "motion": "stretches C–C"}, {"frequency_cm-1": 1982, "symmetry": "A1g", "relative_intensity": null, "raman_active": true, "kinetic_energy": "C 100%", "motion": "stretches C–C"}]}, "structure": {"cell": {"a": 4.906, "c": 9.311}, "sites": [["Cs", "2e", 0, 0, 0.25], ["Cu", "2b", 0.5, 0.5, 0], ["C", "4k", 0.1271, 0.5, 0.5]], "relaxed_in": "r²SCAN", "starting_structure": "a calculated one from the Materials Cloud three-dimensional crystals database, as copied in the data set Massive Atomic Diversity"}, "ground_state": {"method": "r²SCAN", "program": "dft", "energy_above_hull_meV_per_atom": 265, "magnetic_order": "none"}, "notes_on_the_results": {"notes": ["By symmetry, the optical modes are A1g + 2B1g + B2g + 2Eg, seen in Raman spectra alone; 2A2u + 4Eu, seen in infrared spectra alone; and A2g + 2B2u, seen in neither.", "The second strongest line, at 302 cm⁻¹, is 96% as strong as the strongest, so a small error could make them change places.", "The Born charges, as means over directions and each element's atoms, are 1.23 for Cs, −0.06 for Cu and −0.59 for C."]}, "run_times": {"this_property": ["r²SCAN DFPT Γ-point phonons, permittivity and Born charges with their ground state (8 atoms, 64 k-points, 216-point k-mesh for the density and further k-points of its own for the field's response): 48 s on 16 vCPUs (Intel Xeon).", "r²SCAN DFPT Γ-point phonons with their ground state (8 atoms, 294 k-points): 46 s on 16 vCPUs (Intel Xeon).", "Together these used 25 vCPU-minutes."]}}